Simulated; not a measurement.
{"formula": "Ba3AlF9", "space_group": "Pnma", "property": "point defect", "of": {"defect": "Ba vacancy", "site": ["Ba", "4c", 0.1699, 0.25, 0.5429]}, "method": {"name": "r²SCAN supercell at one k-point, searched from several starting structures in PBEsol, corrected for its size, and set against HSE06's band edges", "program": "VASP 6.6.1, with our DFT code for the band edges and the permittivity, and pydefect 0.10.1 for the correction"}, "notes": ["The remaining notes are on the crystal's structure and ground state.", "The gap of a halide in r²SCAN is typically 25 to 35% too narrow, by our tests."], "caution": "Some of these results are doubtful; see the notes after them.", "values": {"stable_charges": null, "transition_levels": null, "formation_energy_with_fermi_level_at_valence_band_top_eV": null, "formation_energy_with_fermi_level_in_mid_gap_eV": null}, "structure": {"cell": {"a": 10.072, "b": 5.543, "c": 14.835}, "sites": [["Ba", "4c", 0.053, 0.25, 0.1015], ["Ba", "4c", 0.1699, 0.25, 0.5429], ["Ba", "4c", 0.2653, 0.25, 0.8202], ["Al", "4c", 0.4788, 0.25, 0.1682], ["F", "4c", 0.1381, 0.25, 0.275], ["F", "4c", 0.3281, 0.25, 0.1011], ["F", "4c", 0.3601, 0.25, 0.6523], ["F", "8d", 0.0458, 0.0179, 0.4071], ["F", "8d", 0.0812, 0.5192, 0.7413], ["F", "8d", 0.1491, 0.0032, 0.9567]], "relaxed_in": "r²SCAN", "starting_structure": "a measured one from the Crystallography Open Database"}, "ground_state": {"method": "r²SCAN", "program": "our DFT code", "energy_above_hull_meV_per_atom": 8, "magnetic_order": "none"}, "notes_on_the_results": {"notes": ["Charges from +2 to −2 were calculated, in a supercell of 104 atoms whose images lie 11.1 Å apart. There, at one mean-value k-point, away from Γ, VASP relaxed 33 defect structures with PBEsol, and then, with r²SCAN, the best at each charge that the defect held. A relaxation stops, often at its first step in the second functional, once it is predicted to gain under 4 meV more in the first or 8 meV in the second, and that gain is counted. One that runs out of steps may have up to 50 meV left. The size correction (after Kumagai and Oba) uses a static permittivity of 8 to 55 by axis. Of three sites it is on the one that is lowest at a charge of −2, by 0.10 and 0.42 eV in PBEsol. Its other charges were started only there, and on another site its levels may differ.", "The band edges are HSE06's, by our DFT code, 8.9 eV apart. Aligned by the mean electrostatic potential, HSE06's valence-band top lies 1.06 eV below r²SCAN's, and its conduction-band bottom 0.29 eV above r²SCAN's, whose gap is 7.61 eV with the supercell's settings. Unless it is said below, a deep level stays put while those edges move, so its depth changes by that edge's shift.", "The defect's levels aren't settled, since at a charge of 0 and −1 a run didn't finish or didn't settle.", "The study goes on without counting those runs of the defect, so none of the numbers below is settled. As the Fermi level rises through the gap, the defect's charge goes from 0 to −1, then −2. (0/−1) isn't settled: at a charge of 0, a state that holds its hole may be missing. (−1/−2) lies 2.57 eV above the valence-band top and 6.38 eV below the conduction-band bottom: its hole traps itself on a pair of F that were 2.95 Å apart. That comes from the closed shell's own orbital, counted from the band edge, which avoids the self-interaction that spreads such a carrier. This level moves with that edge, so HSE06's shift is no part of its depth. It isn't known whether the defect can turn positive.", "At a charge of −2, its 9 nearest F (at first 2.51 to 2.90 Å away) move by up to 0.3 Å outwards. At a charge of −1 the defect has the trapped hole. It is shared by two F, which close from 2.95 to 2.02 Å and hold 52% and 45% of its orbital.", "Formation energy, not settled: −3.25 eV with the Fermi level in mid-gap (2.97 eV or less at the valence-band top and −12.20 eV at the conduction-band bottom), under the conditions of growth that favour the defect most, with a chemical potential, counted from the element at 0 K, of −10.37 eV for Ba, in equilibrium with F₂ gas at 1000 K and 1 bar and solid BaF₂ from the Materials Project. Under the conditions that favour it least, it costs 8.54 eV more. Where the energy is below zero, the defect would form until it had moved the Fermi level. These energies put the crystal 8 meV per atom above its competing phases of other formulas, which is within the functional's error, so it is taken as level with them, which narrows the chemical potentials' range or fixes them.", "At a charge of −1 the defect can capture an electron from the conduction-band bottom, which frees 6.38 eV. Its luminescence isn't settled, since its levels aren't, so these numbers are only for information. The atoms then move, by 5.5 amu^½ Å in mass-weighted distance, and give 2.83 eV to phonons, so the emission peaks at 3.55 eV. Of that relaxation, 0.63 eV is the correction for the cell's size, mostly for the ions' polarisation beyond it. The motion and its forces are only those within the cell. By the forces that set off that motion, the phonons' mean energy is 47 meV, and so the Huang–Rhys factor is 61. That makes the band 0.85 eV wide at half its height in the cold, and 1.01 eV at 300 K. The two states' parabolas cross 1.1 eV up, which is the classical barrier to capture without light. Any error in HSE06's gap passes into these energies.", "At a charge of +2 and 0 at least one starting structure didn't settle, or rearranged the whole cell, and is left out. At a charge of 0 or above, the vacancy's holes can bond the anions around it in many ways. So further starting structures brought those anions together, or moved one towards the empty site. The most promising new structures, if any, were also relaxed in r²SCAN, and count where it finds them clearly lower. A still lower one isn't ruled out.", "These further numbers aren't settled. By r²SCAN's own states, at 0 and −2, without the trapped one, (0/−2) lies 1.21 eV above the valence-band top."], "on_the_method": {"known_error": "This sort of defect wasn't checked systematically, but donors' levels deeper than 0.1 eV were 0.4 eV from measured ones on average, and anion vacancies' 0.6 eV; formation energies were 0.5 eV off for Schottky and Frenkel pairs, nearly all in halides, and a like calculation of neutral oxygen vacancies was 0.8 eV off."}}, "run_times": {"this_property": ["Our DFT code, r²SCAN single point (52 atoms, 12 k-points): 26 s on 4 vCPUs (AMD EPYC).", "Our DFT code, HSE06 single point (52 atoms, 8 k-points): 2.5 min on 32 vCPUs (AMD EPYC).", "Our DFT code, r²SCAN single point with band energies (52 atoms, 30 k-points, bands at 4 k-points): 21 s on 16 vCPUs (AMD EPYC).", "Our DFT code, r²SCAN DFPT Γ-point phonons, permittivity and Born charges with their ground state (52 atoms, 12 k-points, further k-points of its own for the field's response): 3.6 min on 16 vCPUs (AMD EPYC).", "pydefect, finite-size charge corrections, 23 runs: 2 to 5 s each on 4 vCPUs, summing to 68 s.", "Its runs, timed or not, include those on the perfect crystal, and any on an element, but not those behind its hull of competing phases."]}}